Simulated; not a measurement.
{"title": "Diffusion of Pd through Ti₂N, by Ti vacancies", "series": ["Guests in Ti₂N, on the Ti site", "Pd in conducting nitrides, on a metal's site"], "method": "Plane-wave PAW DFT in our DFT code, in a neutral periodic cell of the ideal crystal, of fixed size, at 0 K, with no zero-point energy or spin–orbit coupling. The learned potential PET-MAD-S 1.6 proposed starting structures, and gives none of the values. r²SCAN relaxed them with quicker settings: a 2×2×2 k-mesh, a smearing of 0.2 eV, coarser grids, larger cores for a host's late metals, and plane waves that fade out around 390 eV. r²SCAN's energies are single points at those structures, on a 6×6×6 mesh (interpolated from a coarser one) with that cutoff at 510 eV and a search for lower electronic and magnetic states, and are extrapolated from a smearing of 0.1 eV to none. PBEsol, RPBE and optB86b-vdW gave single points on the coarse mesh, with spin only where r²SCAN has moments and with those structures stretched to each one's own lattice, and take r²SCAN's correction for the mesh.", "search": "The potential found 15 forms and tried 48 paths between them. r²SCAN then made 14 relaxations, screened the saddles that could matter by single points, and made 8 climbing-image elastic bands, from bent starts. No saddle's vibrations were calculated. The search allows one vacancy, within 5.2 Å of the guest, and at most one host atom on a wrong site, so it leaves out clusters of vacancies. This is diffusion through the perfect lattice, while in a real film grain boundaries are often much faster.", "definitions": "The migration barrier is the highest saddle of the lowest path found on which the guest can travel without end, over the defect's lowest form. The pair has to travel as a whole, so the vacancy must also get round the guest, or leave it and come back. A binding energy is positive where the two attract. The activation energies are the highest saddle over the lone guest on its site, with and without the cost of making the vacancy, and hold at low temperature while few guests are paired. But where a vacancy costs less than the binding energy, most guests on these sites are paired in equilibrium, so the one with equilibrium vacancies counts from the pair, and equals the migration barrier. Clusters aren't allowed for. A guest that prefers another sort of site has to pay that difference too. A removed host atom goes to a reservoir at either of two limits. Each is where the host meets that pure element (hexagonal close-packed Ti; N₂ gas) or, if that comes first, where the other element's vacancies cost nothing. Each method has its own limits, which are named as in r²SCAN. These are outer bounds, which ignore antisites, the host's other compounds and any that the guest would form. A relaxation volume is by how much the defect would swell the crystal at a fixed shape (which the bulk modulus also assumes), and directions are on the conventional cell's three axes.", "known_errors": "Against measurements, the main method's activation energies with equilibrium vacancies, taken at a pure element's chemical potential or midway between the two and not at these records' narrower limits, were 51% off on average (2.25 eV, and at worst 101% too high, for Mo in MoSi₂) for 10 cases in TiC, ZrC, NbC, NiAl, MoSi₂, TiSi₂, CoSi₂ and TiN, and 9 were too high. That misses our mark for the values. The other functionals erred alike. The cell's size and the search's limits explain a part. The rest, which wasn't tested, is probably that real samples are off stoichiometry, and diffuse by clusters of defects or along boundaries. So diffusion in a real film may be many decades faster. The barrier wasn't checked apart from the other terms. In tests, a final mesh 1.6 times as dense moved 9 barriers by 0.01 eV on average (0.4% of their size, and 0.03 eV at most), and 21 vacancies' formation energies by 0.03 eV on average (1.4% of their size, and 0.13 eV at most). Cells of twice the size moved 14 barriers by 0.09 eV on average (3.0% of their size, and 0.39 eV at most), and 12 vacancies' formation energies by 0.07 eV on average (2.3% of their size, and 0.29 eV at most). VASP in our DFT code's place moved 7 barriers by 0.01 eV on average (0.3% of their size, and 0.02 eV at most), and 4 vacancies' formation energies by 0.01 eV on average (0.3% of their size, and 0.02 eV at most). The search can miss a lower path or form. Of 53 routes that a test searched again, twice as hard and with other potentials, 4 ended with a saddle or a resting form over 0.1 eV lower, and 2 with one that much higher, by up to 23% of the barrier. Binding energies are less sure in proportion. The denser mesh moved 7 of them by 0.03 eV on average (9% of their size, and 0.06 eV at most), and the larger cells moved 10 by 0.04 eV (10%, and 0.14 eV at most).", "host": {"name": "Ti₂N", "structure": "anti-rutile", "space_group": "P4_2/mnm (136)", "r²SCAN lattice constants, Å": [4.935, 4.935, 3.023], "r²SCAN bulk modulus, GPa": 217, "supercell": "96 sites, at least 11.57 Å from their images", "formation energy, eV per atom": {"r²SCAN": -1.47, "PBEsol": -1.47, "RPBE": -1.18, "optB86b-vdW": -1.45}, "r²SCAN chemical potentials, in eV from the pure elements'": {"Ti-rich": {"Ti": 0.0, "N": -4.4}, "N-rich": {"Ti": -2.2, "N": 0.0}}}, "values": {"migration barrier, eV": {"r²SCAN": 2.33, "PBEsol": 2.32, "RPBE": 2.16, "optB86b-vdW": 2.2}, "vacancy's formation energy, eV": {"against pure Ti": {"r²SCAN": 3.86, "PBEsol": 4.1, "RPBE": 3.46, "optB86b-vdW": 3.94}, "Ti-rich": {"r²SCAN": 3.86, "PBEsol": 4.1, "RPBE": 3.46, "optB86b-vdW": 3.94}, "N-rich": {"r²SCAN": 1.66, "PBEsol": 1.89, "RPBE": 1.69, "optB86b-vdW": 1.76}}, "activation energy with equilibrium vacancies, eV": {"Ti-rich": {"r²SCAN": 5.62, "PBEsol": 5.86, "RPBE": 5.1, "optB86b-vdW": 5.61}, "N-rich": {"r²SCAN": 3.41, "PBEsol": 3.65, "RPBE": 3.33, "optB86b-vdW": 3.43}}, "binding energy of the lowest pair, eV": {"r²SCAN": 0.58, "PBEsol": 0.56, "RPBE": 0.52, "optB86b-vdW": 0.53}, "activation energy at a fixed concentration of vacancies, eV": {"r²SCAN": 1.76, "PBEsol": 1.76, "RPBE": 1.64, "optB86b-vdW": 1.67}, "r²SCAN binding energy of a pair 4.94 Å apart, partly with the quicker settings, eV": 0.07, "the path's highest hop that moves the guest": {"in which": "the guest moves 2.74 Å", "its top over the lowest pair, eV": {"r²SCAN": 1.07, "PBEsol": 1.24, "RPBE": 0.99, "optB86b-vdW": 1.09}}, "directions": "That barrier is for travel in all three dimensions.", "agreement": "r²SCAN, PBEsol, RPBE and optB86b-vdW put the migration barrier from 2.16 to 2.33 eV, a spread of 7% of r²SCAN's value."}, "rates": {"about": "Each is log₁₀ of a rate in s⁻¹, as ν exp(−E/kT) with that functional's energy. ν is 5.4 THz, the frequency in a sine-shaped well of the limiting hop's r²SCAN height, length and mass. That leaves out the entropy and the number of equivalent hops, which can add two or more decades, and an error of 0.1 eV is 0.75 decades at 400 °C.", "one pair's passages over the highest saddle": {"100 °C": {"r²SCAN": -18.8, "PBEsol": -18.6, "RPBE": -16.4, "optB86b-vdW": -17.0}, "400 °C": {"r²SCAN": -4.7, "PBEsol": -4.6, "RPBE": -3.4, "optB86b-vdW": -3.7}, "800 °C": {"r²SCAN": 1.8, "PBEsol": 1.8, "RPBE": 2.6, "optB86b-vdW": 2.4}}}, "the lowest form, in r²SCAN": {"form": "The guest is on a site of Ti, 0.02 Å from its centre. Empty site: Ti (3.0 Å from the guest).", "guest's nearest atoms' distances, Å": {"N": [2.11, 2.18, 2.21]}, "guest's moment, μB": 0.0, "relaxation volume, Å³": -1.9, "atoms around the guest (x y z from it, Å)": "N -1.49 -1.49 -0.06; N 1.07 1.07 1.57; N 1.14 1.14 -1.52; Ti 1.99 1.99 0.04; Ti -0.42 -2.40 -1.56; Ti -2.40 -0.42 -1.56; Ti 2.41 -0.46 -1.54; Ti -0.46 2.41 -1.54; Ti -0.46 -2.46 1.46; Ti -2.46 -0.46 1.46; Ti 2.47 -0.45 1.51; Ti -0.45 2.47 1.51; Ti 0.02 0.02 3.03"}, "the highest saddle, in r²SCAN": {"on a hop in which": "an atom of Ti moves 2.83 Å", "that atom's nearest atoms' distances, Å": {"N": [1.95, 2.27]}, "guest's nearest atoms' distances, Å": {"N": [2.12, 2.13, 2.35]}, "guest's moment, μB": 0.0, "relaxation volume, Å³": -1.2, "atoms around the guest (x y z from it, Å)": "N -1.61 -1.37 -0.12; N 1.00 1.19 1.46; N 0.98 1.36 -1.64; Ti 1.27 -0.39 -2.46; Ti -0.58 -2.36 1.40; Ti 2.42 -0.33 1.43; Ti 1.93 2.09 -0.11; Ti -0.57 -2.37 -1.61; Ti -2.56 -0.33 1.38; Ti -2.45 -0.28 -1.63; Ti -0.06 0.13 2.95; Ti -0.54 2.58 1.42; Ti -0.59 2.57 -1.62; Ti 1.91 -2.75 -0.13"}, "path": {"about": "Energies here are r²SCAN's with the quicker settings, over form A, which is the lowest with the final ones. These hops can be repeated without end, and each round advances the guest by 2.47 Å along [0 1 0] on average.", "forms": {"A": {"energy, eV": 0.0, "form": "The guest is on a site of Ti, 0.02 Å from its centre. Empty site: Ti (3.0 Å from the guest)."}, "B": {"energy, eV": 0.25, "form": "The guest is on a site of Ti, 0.19 Å from its centre. Empty site: Ti (2.8 Å from the guest)."}, "C": {"energy, eV": 0.21, "form": "The guest is on a site of Ti, 0.13 Å from its centre. Empty site: Ti (2.9 Å from the guest)."}}, "hops": [{"from": "A", "to": "B", "in which": "an atom of Ti moves 2.83 Å", "top, eV": 2.3}, {"from": "B", "to": "C", "in which": "the guest moves 2.74 Å", "top, eV": 1.03}, {"from": "C", "to": "A", "in which": "an atom of Ti moves 2.82 Å", "top, eV": 2.28}]}, "run_times": ["r²SCAN relaxation of the perfect supercell, in our DFT code (96 atoms): 59 s on 16 vCPUs (AMD EPYC).", "r²SCAN single points at the full cutoff, on the fine mesh with a search for lower electronic states, and on the coarse mesh, in our DFT code, 2 runs (95 to 96 atoms): 547 to 1,086 s each on 16 vCPUs (AMD EPYC, Intel Xeon).", "single points in PBEsol, RPBE, optB86b-vdW, in our DFT code, 2 runs (95 to 96 atoms): 85 to 91 s each on 8 vCPUs (AMD EPYC).", "relaxations of a reference crystal or molecule in each functional, in our DFT code, 8 runs (1 to 6 atoms): 7 to 43 s each on 8 vCPUs (AMD EPYC, Intel Xeon).", "a search for forms and paths with the learned potential PET-MAD-S 1.6, which only proposes structures (95 atoms): 402 s on 8 vCPUs (AMD EPYC).", "a stretch of the search for the lowest path, which is many r²SCAN relaxations and elastic bands, in our DFT code (95 atoms): 135 s on one H100.", "r²SCAN single points at the full cutoff, on the fine mesh with a search for lower electronic states, and on the coarse mesh, in our DFT code, 7 runs (95 to 96 atoms): 38 to 48 s each on one H100.", "single points in PBEsol, RPBE, optB86b-vdW, in our DFT code, 2 runs (95 to 96 atoms): 14 to 31 s each on one H100.", "a search for single sites' forms with the learned potential PET-MAD-S 1.6, which only proposes structures, 2 runs (95 to 96 atoms): 58 to 418 s each on 4 vCPUs (AMD EPYC).", "r²SCAN relaxations of one site, in our DFT code, 2 runs (95 to 96 atoms): 104 to 261 s each on 8 vCPUs (AMD EPYC)."]}